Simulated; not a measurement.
{"formula": "LaCuZr2N4", "space_group": "Cmcm", "property": "surface energy and band edges", "of": {"face": "(1 3 0)", "termination": "half a plane of Cu, with LaN at 0.49 Å beneath it as cut"}, "method": {"name": "r²SCAN on a slab, with HSE06 for the band edges that are marked so", "program": "dft", "known_error": "In our tests on ten faces, ionisation energies were on average 0.4 eV off in HSE06 and 0.8 in r²SCAN, and up to 1.1 and 1.7 too low (MgO), and seven faces' affinities 0.3 and 0.4 eV off on average, and up to 0.9 and 1.2; the surface energy is untested."}, "notes": ["The cut leaves half of one plane on each side, and a face that ends in a whole plane can have very different values.", "The slab is bare and stoichiometric. A learned potential (PET-OMat) chose its cut and starting positions, from which r²SCAN relaxed it, with its middle held. A reconstruction may have been missed."], "caution": "The crystal's structure or ground state is in some doubt; see the notes after the results.", "structure": {"cell": {"a": 3.328, "b": 11.035, "c": 11.243}, "sites": [["La", "4c", 0, 0.1023, 0.25], ["Cu", "4c", 0, 0.838, 0.25], ["Zr", "8f", 0, 0.3655, 0.0555], ["N", "4a", 0, 0, 0], ["N", "4c", 0, 0.4424, 0.25], ["N", "8f", 0, 0.264, 0.6066]], "relaxed_in": "r²SCAN", "starting_structure": "a calculated one from the Alexandria database", "slab": {"atoms": 128, "thickness_A": 19.7, "surface_cell": {"a": 7.44, "b": 11.24, "gamma": 90.0}}}, "values": {"surface_energy_J_per_m2": 1.15, "ionisation_energy_eV": 3.25, "electron_affinity_eV": 2.92, "ionisation_energy_hse06_eV": 3.66, "electron_affinity_hse06_eV": 2.78, "gap_at_face_eV": 0.33, "tensile_surface_stress_averaged_over_directions_N_per_m": 2.5, "outer_atoms_move_out_from_slab_middle_A": {"Cu": -0.17}}, "ground_state": {"method": "r²SCAN", "program": "dft", "energy_above_hull_meV_per_atom": 0, "magnetic_order": "none"}, "notes_on_the_results": {"notes": ["The cut breaks 9.6 Zr–N (2.27 to 2.32 Å), 7.2 La–N (2.43 to 2.75 Å) and 2.4 Cu–N (2.02 Å) bonds per nm², besides 14.3 La–Zr (3.64 to 3.83 Å), 9.6 Zr–Zr (3.22 to 3.33 Å), 4.8 Cu–Zr (2.76 Å), 4.8 La–Cu (2.92 to 3.09 Å) and 2.4 La–La (3.33 Å) contacts, for the two new faces together.", "The remaining notes are on the crystal's structure and ground state.", "In r²SCAN, a gap as narrow as this crystal's is often half the real one, or less."]}, "run_times": {"this_property": ["The learned potential PET-OMat, first guess at the structure, which DFT may not use (16 atoms): 9 s on 4 vCPUs (AMD EPYC).", "The learned potential PET-OMat, screening and relaxations of candidate slabs, 3 runs (at most 128 atoms): from 51 s (1 face) to 8.0 min (13 faces) on 16 vCPUs (AMD EPYC), summing to 10 min.", "r²SCAN relaxation in a fixed cell, 6 runs (cell with vacuum): from 16 s (32 atoms, 14 k-points, 6 steps) to 4.5 min (176 atoms, 4 k-points, 7 steps) on 16 vCPUs, summing to 10 min.", "r²SCAN single point, 13 runs: from 9 s (32 atoms, 81 k-points) to 2.6 min (128 atoms, 12 k-points, cell with vacuum) on 16 vCPUs, summing to 14 min.", "r²SCAN single point, 3 runs: from 26 s (16 atoms, 135 k-points) to 49 s (32 atoms, 10 k-points, cell with vacuum) on 4 vCPUs (Intel Xeon), summing to 1.8 min.", "r²SCAN single point with band energies, 3 runs (cell with vacuum): from 85 s (64 atoms, 27 k-points, bands at 23 k-points) to 9.7 min (176 atoms, 9 k-points, bands at 12 k-points) on 16 vCPUs, summing to 13 min.", "r²SCAN single point with band energies (16 atoms, 96 k-points, bands at 1 k-point): 21 s on 4 vCPUs (Intel Xeon).", "HSE06 single point with band energies (16 atoms, 96 k-points, bands at 3 k-points): 44 s on 16 vCPUs (AMD EPYC).", "HSE06 single point (16 atoms, 96 k-points): 1.9 min on 16 vCPUs (AMD EPYC).", "HSE06 single point, 3 runs (cell with vacuum): from 89 s (32 atoms, 10 k-points) to 9.3 min (80 atoms, 6 k-points) on 16 vCPUs, summing to 15 min.", "Together these used 17 vCPU-hours.", "These runs were for 4 cuts of its faces together."]}}